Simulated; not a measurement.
{"film": "amorphous In–Ga–Zn oxide (In:Ga:Zn = 10:1:1)", "defect": "one added H", "method": "Plane-wave PAW DFT in VASP 6.6.1, with the potentials In_d, Ga_d_GW, Zn, O and H, at 450 eV, in a periodic amorphous cell of about 72 metal atoms, made self-consistent at the one k-point (¼, ¼, ¼). Each run begins with a rough one in PBEsol, which in a charged cell gives a BRMIX warning, as it starts from neutral atoms. Every run is a single point at a structure that r²SCAN relaxed in our DFT code, in a cell that a learned potential had quenched. A defect's structure is a minimum from a search about one site. It needn't be the lowest there, nor its charge the stable one. The cell has one defect for about 100 O, and a uniform background cancels any charge. Its O are matched to the perfect film's by the least movement, which also names any vacant site, and a distance from the defect is from the nearest of that site and its H. The O K edge is the absorption of X-rays by one O's 1s electron, in the dipole approximation, as the mean of three polarisations. The cell is made self-consistent, without spin, with a whole 1s electron or half of one taken from that O and from the cell, in the meta-GGA r²SCAN or LAK. With that density held, the empty levels are found at four special k-points. A line's energy is its level, plus the cost in total energy of the whole hole in the same functional, plus one constant for each method, which puts crystalline ZnO's highest peak at 537.6 eV, the median of seven published spectra, which span 1.1 eV. Lines are Gaussians, 1 eV wide at half height, and there are no vibrations or excitations of a second electron. Everything is for 528 to 548 eV. The edge is where the cross-section first reaches 0.25 Mb, the mean energy is weighted by it, and a peak is a maximum that stands out by 3% of the highest. An initial-state shift is the depth of r²SCAN's 1s level with no hole, less the mean in the perfect cell. For that, the levels of the half of the atoms that lie furthest from the defect are aligned with the perfect cell's. The O is the hydroxyl's, or at a vacancy the one within 4 Å whose level the vacancy changes most, up or down. It's compared with the O at the same site of the perfect film. A film's spectrum would be the mean over all its O. The initial-state shifts aren't corrected for the charged defect's periodic images or background. In, Ga and Zn count as bonded to O within 2.65, 2.35 and 2.5 Å, and to H within 2.45, 2.2 and 2.25, and H to O within 1.3.", "film's_making": "The film is modelled by 7 cubic, periodic and stoichiometric cells of 177 atoms, with no surface and no hydrogen of their own. A learned potential cooled each from a melt, at 30 K/ps from 1,900 to 700 K, at no pressure. Most compositions were cooled more slowly, but those like this one then tend to crystallise. 1 more of this film's cells was dropped for beginning to crystallise. r²SCAN relaxed the cells to zero pressure, though a cube keeps a shear stress of about 1 GPa, and aged them: it put a vacancy (neutral, and +2) or a proton at each O, or a hydride beside each metal atom, relaxed, undid that and relaxed again, and kept any form that was over 0.04 eV lower with no O–O or metal–metal bond. A wider search can still find lower ones. A sputtered or ALD film isn't made so, and its structure may differ.", "known_errors": "At three sites in r²SCAN with a whole hole, a 3×3×3 mesh in place of the four k-points changed the cross-section by 1% on average, and moved the edge and peaks by at most 0.1 eV, though a faint peak can come or go. No larger cell was tried, and no second code has repeated a spectrum.", "lab_check": "Six measured peaks of crystalline β-Ga₂O₃, In₂O₃ and Mg(OH)₂ were compared with our nearest ones. On the scale that we had fixed beforehand, from the highest peaks of ZnO and MgO, r²SCAN's with a whole hole were 1.0 eV off on average, or 30% of the peaks' spacing, which misses our bar of 15%. That matched different peaks of MgO, so after seeing the spectra we set the scale here on ZnO alone. On it the miss is 0.5 eV (15%) with a whole hole in either functional, which is no fresh test. Half a hole does as well on the oxides, but gives no separate first peak in the hydroxide. The heights weren't checked, and we found no measured spectrum of a film like these or of a defect.", "series": "O K edges: added H atoms in amorphous In–Ga–Zn oxide (In:Ga:Zn = 10:1:1)", "cell": {"name": "cell 1, site 130", "atoms_with_no_defect": "In60 Ga6 Zn6 O105", "side_Å": 13.34, "film's_density_g/cm³": 6.57}, "charge": "+1", "hydrogen_is": "a hydroxyl", "atoms_within_4_Å_of_the_defect_or_described_below,_by_their_numbers_in_this_cell,_xyz_in_Å": "H 177: 0.00 0.00 0.00; O 118: -0.53 -0.83 0.08; O 103: 1.09 1.58 -0.92; In 28: -0.12 -1.70 -1.89; In 14: -2.43 -0.04 0.83; O 84: -1.65 1.92 0.76; Zn 69: 0.28 -2.55 1.00; O 130: -0.42 -0.03 2.86; O 98: -0.83 0.28 -2.77; In 50: 1.65 -0.10 2.59; O 166: 1.23 2.01 1.99; O 87: 1.99 -1.44 -1.90; O 82: 2.09 -1.89 1.40; Ga 60: 1.67 2.77 0.34; In 45: 2.70 0.63 -1.94; In 1: 0.04 2.31 -2.67; O 89: 0.27 -3.49 -0.62; O 150: -3.41 -0.29 -1.06; In 48: -0.73 2.15 2.83; Ga 62: -2.26 3.14 -0.44", "O": "atom 118", "is": "a hydroxyl's O", "neighbours_(and_how_many_O_each_metal_has)": "Zn at 2.12 Å (4 O), In at 2.19 Å (5 O), In at 2.20 Å (6 O); H at 0.982 Å", "from_the_defect_Å": 0.98, "in_the_perfect_film": "Zn at 1.93 Å (4 O), In at 2.05 Å (5 O), In at 2.08 Å (6 O)", "moved_from_there_Å": 0.23, "initial-state_shift_in_r²SCAN_eV": 1.49, "of_which_the_change_from_the_perfect_film_eV": 1.82, "absorption_in_the_perfect_film": {"cross-section_in_Mb_at_every_0.5_eV_from_528_eV": {"r²SCAN, whole hole": "0.00 0.00 0.00 0.00 0.02 0.06 0.16 0.32 0.59 0.91 1.00 0.77 0.52 0.46 0.49 0.57 0.73 0.76 0.65 0.67 0.75 0.77 0.74 0.69 0.62 0.55 0.46 0.41 0.40 0.39 0.35 0.32 0.28 0.24 0.24 0.26 0.27 0.29 0.32 0.36 0.39", "r²SCAN, half a hole": "0.00 0.00 0.01 0.02 0.06 0.12 0.20 0.34 0.58 0.88 1.04 0.84 0.61 0.58 0.61 0.69 0.77 0.71 0.69 0.79 0.89 0.94 0.92 0.89 0.87 0.74 0.60 0.54 0.51 0.48 0.43 0.37 0.32 0.29 0.30 0.30 0.32 0.34 0.36 0.39 0.43", "LAK, whole hole": "0.00 0.00 0.00 0.01 0.02 0.07 0.16 0.32 0.61 0.92 0.98 0.74 0.50 0.44 0.50 0.60 0.74 0.76 0.65 0.66 0.73 0.72 0.68 0.64 0.59 0.53 0.44 0.38 0.38 0.38 0.34 0.31 0.28 0.25 0.24 0.26 0.27 0.29 0.33 0.36 0.39"}, "peaks_in_eV_(and_Mb)": {"r²SCAN, whole hole": "532.9 (1.01), 536.3 (0.77), 538.3 (0.77)", "r²SCAN, half a hole": "532.9 (1.04), 536.0 (0.77), 538.6 (0.94)", "LAK, whole hole": "532.8 (1.00), 536.3 (0.78), 538.1 (0.73)"}, "edge_eV": {"r²SCAN, whole hole": 531.33, "r²SCAN, half a hole": 531.21, "LAK, whole hole": 531.31}, "mean_energy_eV": {"r²SCAN, whole hole": 538.19, "r²SCAN, half a hole": 538.34, "LAK, whole hole": 538.16}}, "absorption_with_the_defect": {"cross-section_in_Mb_at_every_0.5_eV_from_528_eV": {"r²SCAN, whole hole": "0.00 0.00 0.00 0.00 0.00 0.00 0.00 0.00 0.00 0.01 0.06 0.16 0.38 0.73 1.08 1.23 1.16 1.06 1.12 1.20 1.05 0.96 0.82 0.70 0.75 0.79 0.74 0.67 0.58 0.48 0.42 0.38 0.34 0.29 0.26 0.25 0.24 0.23 0.25 0.28 0.30", "r²SCAN, half a hole": "0.00 0.00 0.00 0.00 0.00 0.00 0.00 0.00 0.01 0.04 0.10 0.19 0.35 0.62 0.90 0.92 0.73 0.63 0.73 0.99 1.20 1.23 1.13 1.11 1.15 1.13 1.07 0.97 0.84 0.73 0.62 0.51 0.43 0.37 0.34 0.31 0.27 0.27 0.30 0.32 0.35", "LAK, whole hole": "0.00 0.00 0.00 0.00 0.00 0.00 0.00 0.00 0.00 0.01 0.05 0.15 0.35 0.70 1.12 1.35 1.26 1.07 1.05 1.15 1.03 0.90 0.79 0.66 0.68 0.74 0.71 0.66 0.58 0.49 0.42 0.37 0.34 0.30 0.27 0.25 0.24 0.23 0.25 0.28 0.29"}, "peaks_in_eV_(and_Mb)": {"r²SCAN, whole hole": "535.5 (1.23), 537.4 (1.20), 540.4 (0.79)", "r²SCAN, half a hole": "535.2 (0.95), 538.3 (1.24), 540.1 (1.15)", "LAK, whole hole": "535.5 (1.35), 537.5 (1.15), 540.5 (0.74)"}, "edge_eV": {"r²SCAN, whole hole": 533.74, "r²SCAN, half a hole": 533.73, "LAK, whole hole": 533.8}, "mean_energy_eV": {"r²SCAN, whole hole": 539.06, "r²SCAN, half a hole": 539.72, "LAK, whole hole": 539.04}}, "change_from_the_perfect_film_eV": {"edge": {"r²SCAN, whole hole": 2.41, "r²SCAN, half a hole": 2.52, "LAK, whole hole": 2.49}, "mean energy": {"r²SCAN, whole hole": 0.87, "r²SCAN, half a hole": 1.38, "LAK, whole hole": 0.88}}, "run_times": ["r²SCAN ground state, with core levels and field gradients, in VASP, 2 runs (177 to 178 atoms): 448 to 693 s each on 16 vCPUs (AMD EPYC).", "r²SCAN single point with a core hole, and its absorption at that density, in VASP, 2 runs (177 to 178 atoms): 2,385 to 2,613 s each on 16 vCPUs (AMD EPYC).", "r²SCAN single point with half a core hole, and its absorption at that density, in VASP, 2 runs (177 to 178 atoms): 2,438 to 2,617 s each on 16 vCPUs (AMD EPYC, Intel Xeon).", "LAK single point with a core hole, and its absorption at that density, in VASP, 2 runs (177 to 178 atoms): 2,552 to 2,986 s each on 16 vCPUs (Intel Xeon).", "LAK ground state, with core levels and field gradients, in VASP, 2 runs (177 to 178 atoms): 907 to 932 s each on 16 vCPUs (AMD EPYC, Intel Xeon)."]}